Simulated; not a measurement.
{"property": "binding energies and charge levels of a defect pair", "host": "zinc-blende GaAs", "formula": "GaAs", "space_group": "F-43m", "defect": "Se on a site of As next to a vacancy of As", "symbol": "Se_As–v_As", "method": "The defects' values and the gaps are calculated by DFT, and not measured. The main ones are the hybrid HSE06's, with r²SCAN's beside them where those were obtained. The program is the DFT code, a plane-wave PAW code, at 420 eV, with one mean-value k-point in each supercell. In every functional the cell is held at r²SCAN's lattice, and the host's sites and the distances between them are r²SCAN's. At each charge r²SCAN relaxed many starts in the small cell (sites, bonds made or broken, spins and random moves), and the best of those in the main cell. HSE06 then relaxed the best few at the charges that might be stable, with further starts where a carrier might settle on one atom. In the main cell the lowest states' energies add r²SCAN's change from that k-point to a 2×2×2 mesh. Charged cells have Kumagai and Oba's correction (Phys. Rev. B 89, 195205), by our own code, with the static permittivity. Band edges are the perfect crystal's in the same functional, a hybrid's from a coarse mesh plus r²SCAN's change to a fine one, and they aren't shifted to the measured gap. As a check of the size, r²SCAN's lowest structures were relaxed again in the large cell. There is no spin–orbit coupling, dispersion term or vibrational energy. Each run's spin is collinear and fixed. Open shells with no net spin were tried only on dangling bonds in a covalent crystal, or where some moments had turned over by themselves. Holes on separate anions were mostly tried only with parallel spins, so their net spin is undecided.", "known_error": "Against 60 measured levels of pairs, most of them in Si and none a deep one in an oxide, this method's HSE06 missed by 0.09 eV on average and by at most 0.42, so close levels or spins may be in the wrong order, and 14 of the 60 came out metastable or at or beyond a band's edge. Against 18 measured binding energies HSE06 missed by 0.21 eV on average and by at most 0.74, nearly always binding too strongly. Other functionals' values weren't checked against measurements. Levels in wide-gap oxides and nitrides are probably less sure, since they move with the share of exact exchange. The large cell moved about 95% of r²SCAN's levels and bindings by 0.09 eV or less, though it tends to move a layered host's further. Searching 61 defects again, with three times the random moves, found a lower state in HSE06 for 5 of them, by 0.2 to 0.5 eV, and at 7 of 183 stable charges.", "definitions": "The two parts are nearest neighbours of their kinds of site, and an interstitial lies beside its partner or on an atom beside it. A binding energy is the separate parts' energy less the pair's, so it's positive where they attract. At a fixed charge the parts share it in the cheapest way that their counted states allow, which may leave a hole (h⁺) or an electron (e⁻) to the crystal. At a given Fermi level each has its own stable charge, and electrons come and go at that level. A neutral defect is the lowest of its neutral state and its charged ones with their carriers given to the crystal, at the band's edge or self-trapped. Each charge has the lowest sites, shape and spin that were found for it, so a level may join states on unlike sites. Levels are thermodynamic. Stable charges, structures and unlabelled values are HSE06's. A level at or just beyond an edge is of a localised state, and may lie inside the real gap, above all where HSE06's is too narrow. Another functional's values are for the same charges, from its own valence band, and may lie outside its own gap. They're left out where no such state was obtained in it, or its lowest isn't counted. A state isn't counted if a carrier has over 30% of its weight spread on the far half of the atoms, so shallow, hydrogen-like levels are missing, and such a donor or acceptor shows as charged across the gap. Nor is one in which the host breaks down at an extreme charge, by joining its anions with more holes than the parts bring or by further atoms leaving their sites, though most that have a milder charge's shape do count, as do most pairs with v_O at +2. Such states weren't searched in full. A state's energy is its cell's less the perfect cell's, with its electrons exchanged at the valence band's top and no reservoir for its atoms. Its nearest atoms are in Å from its middle. An atom's moment is the spin in its share of the cell, which can be a neighbour's dangling bond's. A small v is a vacancy.", "notes_with_values_in_HSE06_unless_they_name_another_method": ["Some of these results are doubtful; see the notes after them."], "band_gap_eV": {"HSE06": 1.35, "r2SCAN": 0.96}, "binding_energies": {"at_fixed_charge": [{"reaction": "Se_As(+1) + v_As(+1) → Se_As–v_As(+2)", "binding_eV": {"HSE06": -0.07, "r2SCAN": -0.06, "r2SCAN_in_the_large_cell": -0.06}}, {"reaction": "Se_As(+1) + v_As(-1) → Se_As–v_As(0)", "binding_eV": {"HSE06": 0.53, "r2SCAN": 0.53, "r2SCAN_in_the_large_cell": 0.53}}, {"reaction": "Se_As(+1) + v_As(-1) + 2 e⁻ → Se_As–v_As(-2)", "doubt": "Undecided, since in HSE06 it would move by +0.9 eV with the rearranged states that aren't counted.", "binding_eV": {"HSE06": 0.73}}], "by_fermi_level_in_HSE06": [{"fermi_level": "the valence band's top", "reaction": "Se_As(+1) + v_As(+3) + 2 e⁻ → Se_As–v_As(+2)", "binding_eV": {"HSE06": -0.2}}, {"fermi_level": "mid-gap", "reaction": "Se_As(+1) + v_As(+1) + 2 e⁻ → Se_As–v_As(0)", "binding_eV": {"HSE06": 0.33}}, {"fermi_level": "the conduction band's bottom", "reaction": "Se_As(+1) + v_As(-1) + 2 e⁻ → Se_As–v_As(-2)", "doubt": "Undecided, since in HSE06 it would move by +0.9 eV with the rearranged states that aren't counted.", "binding_eV": {"HSE06": 0.73}}], "between_neutral_defects_in_HSE06": {"binding_eV": {"HSE06": 1.28}, "with_their_carriers_in_the_crystal": ["Se_As(+1)"]}}, "stable_charges_in_HSE06": [2, 0, -2], "charge_transition_levels": [{"transition": "(+2/0)", "above_valence_band_eV": {"HSE06": 0.48, "r2SCAN": 0.26, "r2SCAN_in_the_large_cell": 0.26}, "below_conduction_band_in_HSE06_eV": 0.87}, {"transition": "(0/-2)", "above_valence_band_eV": {"HSE06": 1.25}, "below_conduction_band_in_HSE06_eV": 0.1}], "levels_of_metastable_charges_between": [{"transition": "(+2/+1)", "above_valence_band_eV": {"HSE06": 0.6, "r2SCAN": 0.33}, "below_conduction_band_in_HSE06_eV": 0.75}, {"transition": "(+1/0)", "above_valence_band_eV": {"HSE06": 0.36, "r2SCAN": 0.19}, "below_conduction_band_in_HSE06_eV": 0.99}, {"transition": "(0/-1)", "above_valence_band_eV": {"HSE06": 1.31, "r2SCAN": 1.04}, "below_conduction_band_in_HSE06_eV": 0.04}, {"transition": "(-1/-2)", "above_valence_band_eV": {"HSE06": 1.19}, "below_conduction_band_in_HSE06_eV": 0.16}], "parts_alone": {"Se_As": {"stable_charges_in_HSE06": [1], "charge_transition_levels": []}, "v_As": {"stable_charges_in_HSE06": [3, 1, -1], "charge_transition_levels": [{"transition": "(+3/+1)", "above_valence_band_eV": {"HSE06": 0.07, "r2SCAN": -0.16, "r2SCAN_in_the_large_cell": -0.15}, "below_conduction_band_in_HSE06_eV": 1.28}, {"transition": "(+1/-1)", "above_valence_band_eV": {"HSE06": 0.78, "r2SCAN": 0.56, "r2SCAN_in_the_large_cell": 0.55}, "below_conduction_band_in_HSE06_eV": 0.57}], "levels_of_metastable_charges_between": [{"transition": "(+3/+2)", "above_valence_band_eV": {"HSE06": 0.24, "r2SCAN": -0.03, "r2SCAN_in_the_large_cell": -0.03}, "below_conduction_band_in_HSE06_eV": 1.11}, {"transition": "(+1/0)", "above_valence_band_eV": {"HSE06": 0.95, "r2SCAN": 0.68, "r2SCAN_in_the_large_cell": 0.68}, "below_conduction_band_in_HSE06_eV": 0.4}, {"transition": "(0/-1)", "above_valence_band_eV": {"HSE06": 0.61, "r2SCAN": 0.43, "r2SCAN_in_the_large_cell": 0.41}, "below_conduction_band_in_HSE06_eV": 0.74}]}}, "states": [{"method": "HSE06, with r²SCAN's change to the finer mesh in its energy", "charge": 4, "stable_for_fermi_levels_eV": null, "net_spin_μB": 0, "structure": "One Se lies on a 4-fold site of As, with 4 Ga at 2.45 to 2.62 Å. A 4-fold site of As is empty, 4.05 Å from the Se.", "energy_eV": {"HSE06": 4246.715}, "of_which_Kumagai_Oba_correction_eV": 1.103}, {"method": "HSE06, with r²SCAN's change to the finer mesh in its energy", "charge": 3, "stable_for_fermi_levels_eV": null, "net_spin_μB": 1, "structure": "One Se lies on a 4-fold site of As, with 4 Ga at 2.54 to 2.58 Å. A 4-fold site of As is empty, 4.01 Å from the Se. Its largest moments, in μB, are 0.45 on Ga.", "energy_eV": {"HSE06": 4246.562}, "of_which_Kumagai_Oba_correction_eV": 0.554}, {"method": "HSE06, with r²SCAN's change to the finer mesh in its energy", "charge": 2, "stable_for_fermi_levels_eV": [0.0, 0.48], "net_spin_μB": 0, "structure": "One Se lies on a 4-fold site of As, with 4 Ga at 2.52 to 2.66 Å. A 4-fold site of As is empty, 3.96 Å from the Se.", "energy_eV": {"HSE06": 4246.14}, "of_which_Kumagai_Oba_correction_eV": 0.198, "nearest_atoms": ["Se -1.41 1.40 0.00", "Ga 0.19 -0.46 1.05", "Ga -0.01 -2.57 -1.16", "Ga -2.93 0.01 -1.47", "Ga 0.00 2.92 -1.44", "Ga -2.89 2.90 1.46", "Ga 3.04 0.25 -1.62", "Ga 3.09 -3.08 1.69"]}, {"method": "HSE06, with r²SCAN's change to the finer mesh in its energy", "charge": 1, "stable_for_fermi_levels_eV": null, "net_spin_μB": 1, "structure": "One Ga lies between the sites, with 2 As at 2.55 to 2.67 Å, 2 Ga at 2.76 to 3.06 Å and 1 Se at 3.27 Å. One Se lies on a 4-fold site of As, with 3 Ga at 2.48 to 2.52 Å. A 4-fold site of As is empty, 1.50 Å from the Ga and 3.93 Å from the Se. A 4-fold site of Ga is empty, 1.16 Å from the Ga and 2.38 Å from the Se. The two empty sites are 2.45 Å apart. Those two atoms are 3.27 Å apart. Its largest moments, in μB, are 0.19 on Ga, 0.19 on Ga and 0.18 on Ga.", "energy_eV": {"HSE06": 4246.735}, "of_which_Kumagai_Oba_correction_eV": 0.016}, {"method": "HSE06, with r²SCAN's change to the finer mesh in its energy", "charge": 0, "stable_for_fermi_levels_eV": [0.48, 1.25], "net_spin_μB": 0, "structure": "One Se lies on a 4-fold site of As, with 3 Ga at 2.49 to 2.50 Å. One Ga lies between the sites, with 2 As at 2.51 Å and 1 Ga at 2.59 Å. A 4-fold site of As is empty, 3.93 Å from the Se and 1.84 Å from the Ga. A 4-fold site of Ga is empty, 2.37 Å from the Se and 1.23 Å from the Ga. The two empty sites are 2.45 Å apart. Those two atoms are 3.53 Å apart.", "energy_eV": {"HSE06": 4247.093}, "of_which_Kumagai_Oba_correction_eV": 0, "nearest_atoms": ["Se -0.75 1.59 -1.59", "Ga 0.88 -0.62 0.62", "Ga -2.20 -0.12 2.20", "Ga -2.20 -2.20 0.12", "As 2.01 -1.21 -1.54", "As 2.01 1.54 1.21", "Ga 0.84 -2.46 2.46", "Ga -2.23 3.07 -0.25", "Ga -2.23 0.25 -3.07", "Ga 0.61 3.07 -3.07"], "next_state_found": {"method": "HSE06, with r²SCAN's change to the finer mesh in its energy", "higher_by_eV": {"HSE06": 0.06}, "net_spin_μB": 0, "structure": "One Ga lies between the sites, with 2 Ga at 2.53 to 2.68 Å and 2 As at 2.60 to 2.83 Å. One Se lies on a 4-fold site of As, with 3 Ga at 2.47 to 2.49 Å. A 4-fold site of As is empty, 1.28 Å from the Ga and 3.97 Å from the Se. A 4-fold site of Ga is empty, 1.41 Å from the Ga and 2.42 Å from the Se. The two empty sites are 2.45 Å apart. Those two atoms are 3.48 Å apart."}}, {"method": "HSE06, with r²SCAN's change to the finer mesh in its energy", "charge": -1, "stable_for_fermi_levels_eV": null, "net_spin_μB": 1, "structure": "One Ga lies between the sites, with 2 As at 2.58 Å, 3 Ga at 2.67 to 3.23 Å and 1 Se at 3.25 Å. One Se lies on a 4-fold site of As, with 3 Ga at 2.48 to 2.49 Å. A 4-fold site of As is empty, 1.65 Å from the Ga and 3.97 Å from the Se. A 4-fold site of Ga is empty, 1.02 Å from the Ga and 2.41 Å from the Se. The two empty sites are 2.45 Å apart. Those two atoms are 3.25 Å apart. Of the host's other atoms, these have drawn together: Ga–Ga from 4.01 to 2.76 Å. Its largest moments, in μB, are 0.28 on Ga and 0.17 on Ga.", "energy_eV": {"HSE06": 4248.403}, "of_which_Kumagai_Oba_correction_eV": 0.145}, {"method": "HSE06, with r²SCAN's change to the finer mesh in its energy", "charge": -2, "stable_for_fermi_levels_eV": [1.25, 1.35], "net_spin_μB": 0, "structure": "One Se lies on a 4-fold site of As, with 4 Ga at 2.49 to 2.72 Å. A 4-fold site of As is empty, 4.11 Å from the Se. Of the host's other atoms, these have drawn together: Ga–Ga from 4.01 to 2.81 Å, Ga–Ga from 4.01 to 2.83 Å, Ga–Ga from 4.01 to 2.90 Å and Ga–Ga from 4.01 to 2.87 Å.", "energy_eV": {"HSE06": 4249.59}, "of_which_Kumagai_Oba_correction_eV": 0.443, "nearest_atoms": ["Se 1.45 -1.45 -0.02", "Ga -0.40 0.39 0.75", "Ga -2.63 2.64 0.83", "Ga -0.29 2.74 -0.83", "Ga -2.73 0.27 -0.83", "Ga 2.86 -2.87 1.46", "Ga 2.82 0.09 -1.47", "Ga -0.08 -2.82 -1.47"]}], "search": {"charges_tried": [-4, -3, -2, -1, 0, 1, 2, 3, 4, 5, 6], "r2SCAN_relaxations_in_the_small_cell": 475, "r2SCAN_relaxations_in_the_main_cell": 95, "HSE06_relaxations": 23}, "host_crystal": {"lattice": "relaxed in r²SCAN", "primitive_cell_Å": ["2.8335 -2.8335 0.0000", "-2.8335 0.0000 -2.8333", "2.8335 2.8335 0.0000"], "atoms_Å": ["Ga 0.0000 0.0000 0.0000", "As 1.4167 -1.4167 -1.4167"], "static_permittivity_in_r2SCAN_xx_yy_zz": [13.6, 13.6, 13.6], "supercells": {"small": {"atoms": 64, "nearest_image_Å": 11.3}, "main": {"atoms": 216, "nearest_image_Å": 17.0, "matrix": [[3, 6, 3], [3, 0, 3], [3, 0, -3]], "k_point": [0.23, -0.23, -0.25]}, "large": {"atoms": 440, "nearest_image_Å": 23.7}}}, "notes_on_the_results": {"notes_with_values_in_HSE06_unless_they_name_another_method": ["Se_As–v_As(0) has more of the host's atoms off their sites than at +4, so its further carriers may be held by the rearranged host as much as by the defect.", "Se_As–v_As(-2) is metastable: in r²SCAN the same atoms are 1.12 eV lower as another defect, which isn't counted and wasn't itself searched. There: One Ga lies on a 4-fold site of As, with 3 Ga at 2.39 Å. One Se lies on a 4-fold site of As, with 3 Ga at 2.48 to 2.49 Å. A 4-fold site of Ga is empty, 2.57 Å from the Ga and 2.39 Å from the Se. Those two atoms are 4.04 Å apart.", "Se_As–v_As(-2) is metastable: in HSE06 the same atoms are 0.91 eV lower as another defect, which isn't counted and wasn't itself searched. There: One Ga lies on a 4-fold site of As, with 3 Ga at 2.39 to 2.40 Å. One Se lies on a 4-fold site of As, with 3 Ga at 2.48 Å. A 4-fold site of Ga is empty, 2.56 Å from the Ga and 2.41 Å from the Se. Those two atoms are 4.06 Å apart.", "In r²SCAN, at some Fermi levels, the atoms of Se_As–v_As are lower as another defect of charge -2, which isn't counted. There: One Ga lies on a 4-fold site of As, with 3 Ga at 2.39 Å. One Se lies on a 4-fold site of As, with 3 Ga at 2.48 to 2.49 Å. A 4-fold site of Ga is empty, 2.57 Å from the Ga and 2.39 Å from the Se. Those two atoms are 4.04 Å apart.", "No state of Se_As–v_As(-3) was found, as each relaxation that ended had changed it into other defects or distorted the whole cell.", "In r²SCAN, at some Fermi levels, the atoms of v_As are lower as another defect of charge -3, which isn't counted. There: One Ga lies on a 4-fold site of As, with 3 Ga at 2.39 to 2.40 Å. A 4-fold site of Ga is empty, 2.54 Å from the Ga."]}, "run_times": ["search of many r²SCAN relaxations, four at a time, in the small cell, 16 runs (63 to 64 atoms): 932 to 2,379 s each on 16 vCPUs (AMD EPYC).", "r²SCAN relaxation, in the main cell: 72 s on 32 vCPUs (AMD EPYC).", "r²SCAN relaxation, in the main cell, 96 runs: 7 to 34 s each on one H100.", "HSE06 band edges, in the primitive cell (2 atoms): 15 s on 32 vCPUs (AMD EPYC).", "r²SCAN band edges, in the primitive cell, 2 runs (2 atoms): 6 to 25 s each on 32 vCPUs (AMD EPYC).", "HSE06 relaxation, in the main cell, 24 runs: 16 to 99 s each on one H100.", "r²SCAN single point, in the main cell on 2×2×2 k-points: 273 s on 32 vCPUs (AMD EPYC).", "r²SCAN single point, in the main cell on 2×2×2 k-points, 25 runs: 11 to 21 s each on one H100.", "r²SCAN single point, in the main cell, 13 runs: 5 to 9 s each on one H100.", "r²SCAN relaxation, in the large cell, 6 runs: 14 to 111 s each on one H100."]}